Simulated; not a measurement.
{"formula": "LiSmCu2P2", "space_group": "P-3m1", "property": "electron–phonon coupling and superconductivity", "method": {"name": "Harmonic phonons and their coupling to the electrons by linear response in r²SCAN, without spin–orbit coupling, and then the isotropic Eliashberg equations, with an assumed μ* of 0.13, the conventional value (arXiv:cond-mat/9604124), which we take at the phonons' root mean square energy", "program": "our DFT code", "known_error": "In our tests on 39 superconductors it gave 0.3 to 5.5 times the measured transition temperature, and typically 1.3 times, on 20 its λ was typically 1.5 times the value inferred from experiment, and a few metals that hardly superconduct, or don't, got transitions of up to 12 K, but no crystal in those tests has 4f moments."}, "notes": ["The mesh of phonons stands for a supercell 12 Å wide. The electrons' smearing of 0.4 eV, with which the phonons were calculated, can hide a weak charge-density wave. For the sums over the Fermi surface, the phonons and their coupling were interpolated onto a much denser mesh.", "With an eighth of the points on the mesh for the Fermi surface, λ comes out within 1%. The full mesh's density of states is within 3% of the converged one. The phonons' own mesh wasn't refined. At q = (0.5, 0, 0) and q = (0.5, 0, 0.5) in the reciprocal axes of the cell that is given, where a distortion would double the primitive cell, the phonons are merely interpolated, so an instability there could be missed.", "The 4f moments of Sm, which would break the pairs and could remove any transition, are left out.", "A transition temperature of zero means that none was found down to 0.1 K.", "The remaining notes are on the crystal's structure and ground state.", "Sm is calculated as trivalent, with its 4f electrons held in the core, so their moment and levels are left out. Its PAW file is pslibrary's, regenerated with an added f projector that was set by agreement with VASP."], "values": {"electron_phonon_coupling_lambda": 0.12, "lambda_by_the_element_that_moves": {"Li": 0.0, "Sm": 0.02, "Cu": 0.05, "P": 0.04}, "three_lowest_branches_share_of_lambda_percent": 25, "most_strongly_coupled_share_of_the_zone_that_gives_half_of_lambda_percent": 12, "superconducting_temperature_without_4f_moments_K": 0.0, "superconducting_temperature_at_other_mu_star_without_4f_moments_K": {"0.10": 0, "0.16": 0}, "superconducting_temperature_anisotropic_without_4f_moments_K": 0.0, "sommerfeld_coefficient_with_phonon_enhancement_mJ_per_K2_per_mol_of_formula_units": 0.98, "states_of_both_spins_at_fermi_level_per_eV_per_atom": 0.06, "plasma_energy_eV": 2.0, "root_mean_square_fermi_speed_1e6_m_per_s": 0.63, "coupling_weighted_logarithmic_mean_phonon_energy_meV": 17, "coupling_weighted_root_mean_square_phonon_energy_meV": 23, "lambda_times_mean_square_phonon_energy_meV2": 65, "phonon_energy_below_which_half_of_lambda_lies_meV": 16, "highest_phonon_energy_meV": 48}, "structure": {"cell": {"a": 3.991, "c": 6.677}, "sites": [["Li", "1a", 0, 0, 0], ["Sm", "1b", 0, 0, 0.5], ["Cu", "2d", "1/3", "2/3", 0.1643], ["P", "2d", "1/3", "2/3", 0.769]], "relaxed_in": "r²SCAN", "starting_structure": "a calculated one from the Materials Project"}, "ground_state": {"method": "r²SCAN", "program": "our DFT code", "energy_above_hull_meV_per_atom": 0, "magnetic_order_without_4f_moments": "none"}, "run_times": {"this_property": ["Our DFT code, r²SCAN single point, 2 runs (6 atoms): 5 s (144 k-points) and 9 s (1,125 k-points) on 4 vCPUs (AMD EPYC).", "Our DFT code, r²SCAN relaxation (6 atoms, 450 k-points, 2 steps): 6 s on 4 vCPUs (AMD EPYC).", "Our DFT code, r²SCAN DFPT electron–phonon coupling with its ground state, Boltzmann resistivity and Eliashberg equations (6 atoms, 486 k-points, 18-point q-mesh, 9,216-point fine k- and q-mesh): 7.9 min on 60 vCPUs (AMD EPYC).", "Together these used 7.9 vCPU-hours."]}}